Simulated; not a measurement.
{"formula": "Lu(OH)3", "space_group": "R-3", "property": "refractive index and optical absorption", "method": {"name": "r²SCAN by independent particles, moved to HSE06's gap, without excitons, local fields, phonons or spin–orbit coupling", "program": "dft", "known_error": "In our tests on 54 crystals with direct gaps over 1.2 eV, it missed the refractive index measured below the gap by 3% on average, while Abbe numbers were about a quarter too high, and absorption near the edge was often only half the measured."}, "notes": ["r²SCAN puts lutetium's filled 4f level too high, so it may form the valence top here or mix into it, where a real crystal's doesn't.", "The onsets share the error of HSE06's gap. In our tests on 19 crystals other than halides to which it gave over 6 eV, HSE06 missed the measured gap, mostly an edge of absorption, by 0.65 eV on average, and was usually too narrow.", "The remaining notes are on the crystal's structure and ground state.", "The gap in r²SCAN is typically 20 to 30% too narrow, by our tests."], "structure": {"cell": {"a": 11.539, "c": 7.124}, "sites": [["Lu", "3a", 0, 0, 0], ["Lu", "9e", 0.5, 0, 0], ["O", "18f", 0.0037, 0.1656, 0.1678], ["O", "18f", 0.0495, 0.2651, 0.601], ["H", "18f", 0.0363, 0.795, 0.9133], ["H", "18f", 0.0907, 0.225, 0.679]], "relaxed_in": "r²SCAN", "starting_structure": "a calculated one from the Alexandria database"}, "values": {"refractive_index_at_long_wavelengths": 1.65, "electronic_permittivity": 2.73, "refractive_index_at_589_nm": 1.67, "birefringence_at_long_wavelengths": 0.002, "birefringence_at_589_nm": 0.002, "abbe_number": 68, "onset_of_direct_absorption_at_1_per_μm_eV": 6.7, "onset_above_band_gap_eV": 0.05, "onset_of_direct_absorption_at_10_per_μm_eV": 8.42, "direct_absorption_at_589_nm_per_μm": 0, "efficiency_of_an_ideal_solar_cell_0.5_μm_thick_by_direct_absorption_percent": 0.0}, "ground_state": {"method": "r²SCAN", "program": "dft", "energy_above_hull_meV_per_atom": 0, "magnetic_order": "none"}, "notes_on_the_results": {"notes": ["Every transition is moved up by 1.52 eV, which makes the least direct gap 6.67 eV, as in HSE06. The band gap in HSE06 is 6.64 eV, and without phonons nothing is absorbed between the two.", "The transition across r²SCAN's least direct gap, at Γ, is allowed: its Kane energy 2|p|²/m is 2.93 eV, as a mean over polarisations (3.6 across c and 1.6 along c). That is summed over the 3 transitions within about 0.03 eV of the lowest.", "The polarisations' onsets lie close together: their spread, from where one reaches 1 per μm to where all do, is 0.05 eV.", "Up to 14 eV, the mean ε₂, smoothed by 0.1 eV, has a peak of 3.7 at 9.9 eV.", "Spin–orbit coupling, which is left out, narrows the band gap by 0.06 eV, but hardly changes the least direct one."]}, "run_times": {"this_property": ["HSE06 single point with band energies (28 atoms, 3×3×3 k-mesh, bands at 3 k-points): 25 s on 16 vCPUs (AMD EPYC).", "r²SCAN single point with independent-particle optics (28 atoms, 4×4×4 k-mesh, 180 bands, k·p interpolation between the k-points): 64 s on 4 vCPUs (AMD EPYC).", "r²SCAN single point with independent-particle optics (28 atoms, 4×4×4 k-mesh, 1 k-point for the optics, 66 empty bands): 19 s on 4 vCPUs (AMD EPYC).", "Together these used 12 vCPU-minutes."]}}